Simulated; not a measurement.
{"formula": "YScIrO6", "space_group": "P-31c", "property": "magnetocrystalline anisotropy and orbital moments", "method": {"name": "r²SCAN with spin–orbit coupling, in the projected form, by second variation", "program": "dft", "known_error": "Our tests hardly cover such a crystal, and so don't give its error. r²SCAN has no unique form for spins that can tilt. On 60 random magnets with small cells, in the DFT code but with older PAW data and coarser k-meshes, the spin–orbit part in its multicollinear form, which we trust less, differed from the projected form's by a median of 21%, and had the other sign for 6. In the projected form, second variation came within 10% of self-consistent runs for 56 of the 58 of those that had both."}, "notes": ["These values belong to the calculated collinear order, which may well not be the real one, and another order would have others.", "With so heavy an element, second variation can be a third off a self-consistent result.", "With 4d and 5d ions we have set three insulators against measurements, whose sizes are uncertain by a factor of two or three. For SrRu₂O₆ and NaOsO₃ r²SCAN gave the measured easy axis, but a smaller size, by up to about five times, or fifteen with canting left out. For (NH₄)₂ReF₆, with rubidium standing in for its ammonium, it gave about twice the size that a powder's susceptibility suggests, and the other sign.", "The anisotropy is for 0 K, and includes the dipolar energy. We haven't tested the orbital moments against measurements.", "The remaining notes are on the crystal's structure and ground state.", "With spin–orbit coupling a gap in r²SCAN is usually too narrow, so it needn't be nearer the real one than the gap without.", "The magnetic orders were compared without spin–orbit coupling, which is strong on Ir, and can change which is lowest.", "r²SCAN can choose the wrong magnetic order, or give one to a crystal that really has none."], "caution": "The crystal's structure or ground state is in some doubt; see the notes after the results.", "values": {"anisotropy_constant_MJ_per_m3": 5.01, "anisotropy_energy_meV_per_magnetic_atom": 3.6, "easy_axis": "[0.64 0 1]", "hard_axis": "[1 0 −0.19]", "direction_is_clear_of_the_known_error": null, "orbital_moments_μB": {"spins along [0.64 0 1]": {"Ir": -0.027, "O": 0.01}, "spins along [120]": {"Ir": -0.02, "O": 0.012}}}, "structure": {"cell": {"a": 5.24, "c": 9.632}, "sites": [["Y", "2b", 0, 0, 0], ["Sc", "2c", "1/3", "2/3", 0.25], ["Ir", "2d", "2/3", "1/3", 0.25], ["O", "12i", 0.0241, 0.3661, 0.638]], "relaxed_in": "r²SCAN", "starting_structure": "a calculated one from the Alexandria database"}, "ground_state": {"method": "r²SCAN", "program": "dft", "energy_above_hull_meV_per_atom": 29, "magnetic_order": "antiferromagnetic", "kind_of_order_is_decided_in_this_method": null}, "notes_on_the_results": {"notes": ["In the calculated order, spins are opposed in 2/3 of the Ir–Ir pairs at 5.24 Å and in 2/3 at 5.69 Å. The real crystal's pattern can be another.", "These values may be far off, even in sign, since it is an insulator whose Ir has a d orbital of the minority spin that is 52% full.", "Spin–orbit coupling is added to the collinear state by second variation. In r²SCAN the spin moments within atomic spheres are Ir ±1.14, O ±0.17 μB. Without spin–orbit coupling, and on a rough k-mesh, the gap is about 0.6 eV.", "The easiest direction comes out as [0.64 0 1]. Spins along [120] cost 3.58 meV per magnetic atom more, and along [1 0 −0.19], the hardest, 3.83. The barrier between the first two is K = 5.01 MJ/m³, to within about 0.06 from the k-points and their smearing. The order has less symmetry than the crystal, and this is for the domain whose spins are reversed by the shortest step along [110] and kept by that along a.", "In meV per magnetic atom, the energy along [120] less that along [0.64 0 1] is made of +3.57 from spin–orbit coupling in second variation and +0.01 from the dipolar fields between the atoms (without a sample's shape). Half the change in each element's spin–orbit energy is Y −0.10, Sc +0.04, Ir +2.42, O +0.00. That splits what two elements cause together equally between them, and would add up to the first part if second order were exact. Here the shares add up to +2.36, which is far from it, so they are at best a rough guide to which element causes the anisotropy.", "Orbital moments are means over a site's atoms, projected on orthogonalised (Löwdin) atomic orbitals, in second variation, and positive where parallel to the atom's spin.", "The dipolar part is summed over the spin density of the run without spin–orbit coupling. It leaves out each atom's field on itself, taking an atom to be all the points that lie nearest to it.", "In its projected form, r²SCAN sees the spin density only along the direction that is being tested, so a tilt of the spins away from that direction has no exchange field.", "The finest k-mesh has 360 points, with a smearing of 0.05 eV. The directions are compared by their free energies at that smearing. The PAW data and the cutoff, of 627 eV, are the defaults of the DFT code.", "The remaining notes are on the crystal's structure and ground state.", "The magnetic order is undecided, since the states that were compared may fill their orbitals differently.", "The ground state's band edges weren't searched for again with spin–orbit coupling, so its gap with that may be too wide.", "Without a U, the gap in r²SCAN of a compound with moments on an open d shell can be several times too narrow.", "Whether the kind of magnetic order is decided isn't given."]}, "run_times": {"this_property": ["r²SCAN single point (36 atoms, 45 k-points, spin-polarised): 2.6 min on 8 vCPUs (Intel Xeon).", "NumPy and SciPy, dipolar sum over the spin density: 86 s on 8 vCPUs (Intel Xeon).", "r²SCAN single point with force-theorem magnetic anisotropy, continued from the converged state (36 atoms, 45 k-points, 360-point k-mesh for the non-self-consistent bands, spin-polarised): 18 min on 8 vCPUs (Intel Xeon).", "Together these used 2.9 vCPU-hours."]}}